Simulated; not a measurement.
{"title": "On NiCl₂(10-14), one Ni atom takes 1 TMEDA", "sort": "ligand addition", "process": "A model of a step in thermal atomic layer etching. Materials and reagents are varied systematically, so this pair needn't be a known or workable etch.", "surface": "NiCl₂(10-14). The reacting atom is one of the top Ni atoms, chosen for its low coordination. It starts with 5 Cl as neighbours, of which no Cl is terminal.", "notation": "Each energy is that of its equation's right side less the left, so it's negative where energy is released. What isn't in square brackets is a gas. TMEDA is tetramethylethylenediamine.", "series": [{"series": "On chlorides, heavier halides and chlorinated surfaces, a metal atom takes 1 TMEDA", "what_changes": "the surface", "here": "NiCl₂(10-14)"}, {"series": "On the (10-14) face of a dichloride of the CdCl₂ type, a metal atom takes 1 TMEDA", "what_changes": "the compound", "here": "NiCl₂"}, {"series": "On NiCl₂(10-14), one Ni atom takes 1 of a neutral base", "what_changes": "the ligand", "here": "TMEDA"}], "method": {"slab": "The slab was cut from the crystal, at r²SCAN+rVV10's lattice, as a stoichiometric and nonpolar one whose ending the learned potential PET-MAD chose. Both its sides were relaxed in r²SCAN+rVV10 before its lowest atoms were held. Its ions start in high spin, all parallel. The searches for lower electronic states keep that order, and no Hubbard U is used. For this record DFT relaxed all but the 18 held atoms of the slab's 72 (Ni₂₄Cl₄₈), in a periodic cell of 12.48 by 12.48 Å at 112° (1.44 nm²) that is 27.5 Å high.", "dft": "Plane-wave PAW DFT in our DFT code, with a cutoff of 570 eV (around which the plane waves fade out), the Γ point alone, Gaussian smearing of 0.02 eV and a dipole correction. Each gas is one molecule in a box, at the same cutoff. Structures were converged on r²SCAN+rVV10's own forces, to 0.03 eV/Å unless a doubt says otherwise, by our optimiser, in which a learned potential only chooses the next point. Each energy is then a single point with a search for lower electronic states, magnetic ones included. The values in HSE06-D3(BJ), rev-vdW-DF2, RPBE and ωB97M-V are such single points on r²SCAN+rVV10's structures, and not those methods' own minima or saddles. RPBE has no dispersion term, so can put a state that dispersion binds, as it does a large adsorbed molecule, far too high. VASP 6.6.1 repeated r²SCAN+rVV10's single points, with its own PAW datasets and a cutoff of 600 eV.", "search": "Each changed surface was searched with the potential PET-MAD-S 1.6, learned from r²SCAN without spin, with D3(BJ) added, in 144 to 480 relaxations from random starts, short hot dynamics, ligands placed anew and hops of anions. That potential was shown Mg in place of Ni, and Zn for the reacting atom. The lowest forms were then annealed and ranked again by a second learned potential, for further starts. Only forms in which every ligand is whole and bonded to the reacting atom, and no other metal atom has moved by over 1.6 Å, were counted. Those counts include a deeper search, from new starts and with more moves of anions, for the surface without its Ni atom and 2 Cl. The vacancy was also searched without the limit on moves, which gained 0.1 eV at most. Molecules' shapes and spins were searched with the learned potential OrbMol-v2. DFT relaxed the lowest one or few of each, and its own lowest is given. A lower form may exist.", "crystal": "The bulk crystal is NiCl₂ in the space group R-3m, relaxed in r²SCAN+rVV10, with a 7×7×7 mesh of k-points. It starts as a ferromagnet, and its largest moment in μB ends at 1.7 in HSE06-D3(BJ), 1.5 in RPBE, 1.4 in rev-vdW-DF2, 1.6 in r²SCAN+rVV10 and 1.7 in ωB97M-V."}, "known_errors": ["This sort of step hasn't been checked against measurements on surfaces.", "A search with twice the effort and another seed led DFT to a form of one of the changed surfaces over 0.1 eV lower in 11 of 46 repeated cases (by up to 1.33 eV). Those repeats were made without any deeper search. On halides, slabs with 1.5 to 2.1 times the atoms changed 12 cases' energies by 0.076 eV on average (2.1% of their mean size), and by at most 0.22. VASP, on the same structures and where it found the same total moments, changed 26 cases' energies by 0.035 eV on average (1.3% of their mean size), and by at most 0.18. A finer k-mesh changed 24 cases' energies by 0.007 eV on average (0.2% of their mean size), and by at most 0.08.", "With two or more ligands on the atom, one search alone can miss a far lower form. ", "Molecules and crystals passed our check of the changes between like cases, against measured or tabulated enthalpies, which include the vibrations that these energies lack. r²SCAN+rVV10's mean errors, with their shares of the enthalpies' mean size, were 0.17 eV (5%) for 19 sublimations of halides, 0.10 eV (9%) for 13 gaseous dimers and adducts, 0.31 eV (33%) for 9 gas reactions that each exchange two to four F for Cl (half of it from InF₃ alone) and 0.33 eV (35%) for 4 reactions that form gaseous acetylacetonates. In the first two groups its values mostly lie above the enthalpies. On r²SCAN+rVV10's structures the four shares were 4, 8, 50 and 52% in HSE06-D3(BJ); 11, 10, 39 and 46% in rev-vdW-DF2; 43, 42, 41 and 53% in RPBE; 4, 5, 35 and 24% in ωB97M-V.", "Energies are electronic ones, extrapolated to no smearing, with no zero-point, thermal or entropy terms and no spin–orbit coupling. They hold for this slab and coverage, and the slab's size wasn't varied for this case.", "These are differences between minima. No barrier was calculated, nor any decomposition of the ligands, and each gas is the one written molecule, though some would condense or form larger ones."], "values": [{"quantity": "energy to take up the last ligand", "definition": "[the starting surface] + TMEDA → [the surface with 1 TMEDA on its Ni atom]", "eV": {"r²SCAN+rVV10": -1.88, "HSE06-D3(BJ)": -1.69, "rev-vdW-DF2": -1.66, "RPBE": -0.04, "ωB97M-V": -2.01, "r²SCAN+rVV10 in VASP": -1.9}, "agreement": "The 4 methods with dispersion agree on the sign, and span 0.35 eV, or 19% of r²SCAN+rVV10's value. RPBE, without dispersion, has the same sign as r²SCAN+rVV10."}, {"quantity": "energy for the atom to leave with its ligands", "definition": "[the surface with 1 TMEDA on its Ni atom] → [the surface without its Ni atom and 2 Cl] + NiCl₂(TMEDA)", "eV": {"r²SCAN+rVV10": 2.82, "HSE06-D3(BJ)": 2.62, "rev-vdW-DF2": 2.44, "RPBE": 0.15, "ωB97M-V": 2.98, "r²SCAN+rVV10 in VASP": 2.82}, "agreement": "The 4 methods with dispersion agree on the sign, and span 0.54 eV, or 19% of r²SCAN+rVV10's value. RPBE, without dispersion, has the same sign as r²SCAN+rVV10."}, {"quantity": "energy for the atom to leave as its plain halide", "definition": "[the starting surface] → [the surface without its Ni atom and 2 Cl] + NiCl₂", "eV": {"r²SCAN+rVV10": 3.42, "HSE06-D3(BJ)": 3.31, "rev-vdW-DF2": 2.75, "RPBE": 1.39, "ωB97M-V": 3.47, "r²SCAN+rVV10 in VASP": 3.38}, "agreement": "The 4 methods with dispersion agree on the sign, and span 0.72 eV, or 21% of r²SCAN+rVV10's value. RPBE, without dispersion, has the same sign as r²SCAN+rVV10."}, {"quantity": "energy of the whole removal from this site", "definition": "[the starting surface] + TMEDA → [the surface without its Ni atom and 2 Cl] + NiCl₂(TMEDA)", "eV": {"r²SCAN+rVV10": 0.93, "HSE06-D3(BJ)": 0.93, "rev-vdW-DF2": 0.78, "RPBE": 0.11, "ωB97M-V": 0.97, "r²SCAN+rVV10 in VASP": 0.92}, "agreement": "The 4 methods with dispersion agree on the sign, and span 0.19 eV, or 20% of r²SCAN+rVV10's value. RPBE, without dispersion, has the same sign as r²SCAN+rVV10."}, {"quantity": "energy of the whole removal from the bulk crystal", "definition": "[one Ni atom's share of the bulk crystal] + TMEDA → NiCl₂(TMEDA)", "eV": {"r²SCAN+rVV10": 0.12, "HSE06-D3(BJ)": 0.19, "rev-vdW-DF2": 0.06, "RPBE": -0.39, "ωB97M-V": 0.12}, "agreement": "The 4 methods with dispersion agree on the sign, and span 0.13 eV, or 108% of r²SCAN+rVV10's value. RPBE, without dispersion, has the opposite sign to r²SCAN+rVV10."}], "states": {"about": "All of these are r²SCAN+rVV10's, unless a key names another method. An atom's number is its place in the cell, and a bonded neighbour is any atom within about 1.3 times the sum of the covalent radii. Atoms' moments are Hirshfeld's. A slab's gap and edges are those of the whole thin slab at its k-points, surface states and underside included, so they aren't the material's own. Where a molecule has no bound empty level, its LUMO is a state of its box. The dipole is the whole cell's, and is positive where its positive end is on top. Numbers differ from state to state. Positions are those of the reacting atom, its ligands and their bonded neighbours, or of the atoms around a vacancy, with the vacuum along +z.", "each": [{"state": "the starting surface", "formula": "Ni₂₄Cl₄₈", "bonded_neighbours_Å": {"Ni23": "Cl61 2.30, Cl66 2.30, Cl48 2.32, Cl58 2.41, Cl57 2.41"}, "bonds_that_tie_it_to_the_surface_Å": {"Ni23": [2.3, 2.3, 2.32, 2.41, 2.41]}, "bader_charges_e": {"Ni23": 1.11}, "moments_muB": {"cell": 48.0, "Ni23": 1.62, "sizes on the other Ni": "1.59 to 1.62"}, "gap_eV": {"r²SCAN+rVV10": 1.77, "HSE06-D3(BJ)": 3.66}, "band_edges_from_the_vacuum_eV": {"r²SCAN+rVV10": {"highest_filled": -6.74, "lowest_empty": -4.97}, "HSE06-D3(BJ)": {"highest_filled": -7.54, "lowest_empty": -3.88}}, "dipole_e_Å": 0.0, "positions_Å": "Ni23 9.66 1.98 13.49; Cl48 9.74 2.10 11.17; Cl57 9.17 4.34 13.56; Cl58 12.03 2.41 13.56; Cl61 10.26 -0.20 13.86; Cl66 7.41 1.73 13.87"}, {"state": "the surface with 1 TMEDA on its Ni atom", "formula": "Ni₂₄C₆H₁₆N₂Cl₄₈", "other_starts_relaxed_by_dft_lie_higher_by_eV": [0.0, 0.45, 0.72], "bonded_neighbours_Å": {"Ni23": "N73 2.18, Cl61 2.34, Cl66 2.36, Cl58 2.46, Cl57 2.47, Cl48 2.53"}, "bonds_that_tie_it_to_the_surface_Å": {"Ni23": [2.34, 2.36, 2.46, 2.47, 2.53]}, "ligands'_bonds_to_metal_atoms_Å": ["TMEDA: N73–Ni23 2.18, N78–Ni24 2.19"], "rise_from_its_starting_place_Å": 0.35, "bader_charges_e": {"Ni23": 1.12, "N73": -1.01, "N78": -1.01, "sum over the ligands": 0.25}, "moments_muB": {"cell": 48.0, "Ni23": 1.6, "sizes on the other Ni": "1.59 to 1.62"}, "gap_eV": {"r²SCAN+rVV10": 1.57, "HSE06-D3(BJ)": 3.44}, "band_edges_from_the_vacuum_eV": {"r²SCAN+rVV10": {"highest_filled": -5.18, "lowest_empty": -3.61}, "HSE06-D3(BJ)": {"highest_filled": -6.0, "lowest_empty": -2.56}}, "dipole_e_Å": 1.26, "positions_Å": "Ni23 9.66 2.02 13.84; Ni24 12.64 0.17 13.84; Cl48 9.74 2.10 11.31; Cl57 9.12 4.41 13.53; Cl58 12.06 2.53 13.61; Cl61 10.32 -0.22 13.83; Cl66 7.32 1.73 13.74; N73 9.61 2.08 16.02; C74 8.73 1.02 16.56; C75 9.05 3.37 16.46; C76 10.96 1.99 16.64; C77 11.61 0.61 16.71; N78 12.90 0.44 16.00; C79 13.83 1.55 16.34; C80 13.50 -0.80 16.55; H81 8.96 0.06 16.10; H82 7.70 1.26 16.31; H83 8.84 0.96 17.65; H84 9.70 4.18 16.17; H85 8.93 3.37 17.55; H86 8.07 3.51 16.00; H87 11.59 2.71 16.13; H88 10.85 2.35 17.67; H89 11.80 0.38 17.77; H90 10.94 -0.16 16.33; H91 14.84 1.27 16.05; H92 13.80 1.73 17.42; H93 13.56 2.45 15.80; H94 14.44 -1.00 16.05; H95 12.83 -1.64 16.39; H96 13.68 -0.67 17.63"}, {"state": "TMEDA", "formula": "C₆H₁₆N₂", "bader_charges_e": {"N6": -1.03}}, {"state": "the surface without its Ni atom and 2 Cl", "formula": "Ni₂₃Cl₄₆", "other_starts_relaxed_by_dft_lie_higher_by_eV": [0.0, 1.11], "bonded_neighbours_Å": {"Cl47": "Ni19 2.32, Ni16 2.32", "Cl57": "Ni23 2.20, Ni19 2.41", "Cl56": "Ni22 2.20, Ni16 2.41", "Ni23": "Cl57 2.20, Cl59 2.24, Cl60 2.29, Cl58 2.30", "Ni22": "Cl56 2.20, Cl63 2.24, Cl54 2.29, Cl45 2.29", "Cl59": "Ni23 2.24, Ni17 2.34", "Ni21": "Cl52 2.36, Cl53 2.37, Cl55 2.38, Cl58 2.40, Cl33 2.40, Cl60 2.44", "Ni17": "Cl61 2.29, Cl33 2.32, Cl59 2.34, Cl48 2.39, Cl60 2.41"}, "moments_muB": {"cell": 46.0, "sizes on the other Ni": "1.59 to 1.64"}, "gap_eV": {"r²SCAN+rVV10": 1.41, "HSE06-D3(BJ)": 3.27}, "dipole_e_Å": 0.2, "positions_Å": "Ni17 15.47 -1.84 13.50; Ni21 15.00 0.59 11.11; Ni22 6.77 4.25 13.47; Ni23 12.85 0.17 13.47; Cl47 9.73 2.09 11.12; Cl56 8.97 4.28 13.61; Cl57 12.05 2.21 13.61; Cl59 13.18 -2.00 13.97"}, {"state": "NiCl₂(TMEDA)", "formula": "NiC₆H₁₆N₂Cl₂", "other_starts_relaxed_by_dft_lie_higher_by_eV": [0.55], "bonded_neighbours_Å": {"Ni1": "N9 2.07, N4 2.07, Cl3 2.19, Cl2 2.19"}, "bader_charges_e": {"Ni1": 1.08, "Cl2": -0.69, "Cl3": -0.69, "N4": -1.04, "N9": -1.04}, "moments_muB": {"molecule": 2.0, "Ni1": 1.63}, "homo_lumo_gap_eV": {"r²SCAN+rVV10": 2.33, "HSE06-D3(BJ)": 4.36}, "positions_Å": "Ni1 7.78 9.79 9.81; Cl2 6.06 8.75 8.94; Cl3 8.22 11.63 10.92; N4 9.24 9.70 8.34; C5 10.16 10.85 8.40; C6 8.66 9.62 6.99; C7 9.95 8.44 8.67; C8 10.13 8.31 10.17; N9 8.82 8.32 10.84; C10 8.17 7.00 10.74; C11 8.99 8.65 12.27; H12 10.61 10.93 9.39; H13 9.60 11.76 8.21; H14 10.95 10.73 7.64; H15 7.95 8.80 6.95; H16 9.45 9.49 6.24; H17 8.12 10.55 6.78; H18 9.34 7.62 8.29; H19 10.92 8.41 8.16; H20 10.68 7.39 10.40; H21 10.70 9.15 10.55; H22 7.18 7.06 11.20; H23 8.77 6.24 11.25; H24 8.02 6.73 9.70; H25 8.01 8.68 12.74; H26 9.44 9.64 12.36; H27 9.61 7.90 12.77"}, {"state": "NiCl₂", "formula": "NiCl₂", "bonded_neighbours_Å": {"Ni1": "Cl3 2.04, Cl2 2.04"}, "bader_charges_e": {"Ni1": 0.99, "Cl3": -0.49}, "moments_muB": {"molecule": 2.0, "Ni1": 1.55, "Cl2": 0.22, "Cl3": 0.22}}]}, "run_times": ["r²SCAN+rVV10 relaxation in our DFT code, with the learned potential PET-MAD choosing the steps, 11 runs (69 to 96 atoms): 149 to 925 s each on 16 vCPUs (AMD EPYC).", "r²SCAN+rVV10 single point in our DFT code, with a search for lower electronic states, 11 runs (69 to 96 atoms): 85 to 210 s each on 16 vCPUs (AMD EPYC).", "search for low forms with the learned potential PET-MAD and D3(BJ), 3 runs (69 to 96 atoms): 716 to 789 s each on 16 vCPUs (AMD EPYC, Intel Xeon).", "search for low forms with the learned potential PET-MAD and D3(BJ), 3 runs (69 to 72 atoms): 618 to 865 s each on 32 vCPUs (AMD EPYC, Intel Xeon).", "rev-vdW-DF2 single point in our DFT code, with a search for lower electronic states, 4 runs (69 to 96 atoms): 80 to 159 s each on 16 vCPUs (AMD EPYC).", "RPBE single point in our DFT code, with a search for lower electronic states, 4 runs (69 to 96 atoms): 42 to 76 s each on 16 vCPUs (AMD EPYC).", "HSE06-D3(BJ) single point in our DFT code, with a search for lower electronic states, 4 runs (69 to 96 atoms): 21 to 28 s each on one H200.", "ωB97M-V single point in our DFT code, with a search for lower electronic states, 4 runs (69 to 96 atoms): 49 to 63 s each on one H200.", "anneals by molecular dynamics, and relaxations with a learned potential, and not DFT, 3 runs (69 to 96 atoms): 42 to 121 s each on one shared H100.", "search for a molecule's low forms with the learned potential OrbMol-v2, 3 runs (3 to 27 atoms): 17 to 119 s each on 8 vCPUs (AMD EPYC).", "r²SCAN+rVV10 relaxation of a molecule in our DFT code, with the learned potential OrbMol-v2 choosing the steps, 4 runs (3 to 27 atoms): 31 to 252 s each on 16 vCPUs (AMD EPYC).", "r²SCAN+rVV10 single point of a molecule in our DFT code, with a search for lower electronic states, 2 runs (3 to 24 atoms): 62 to 88 s each on 8 vCPUs (AMD EPYC).", "rev-vdW-DF2 single point of a molecule in our DFT code, with a search for lower electronic states, 2 runs (3 to 24 atoms): 32 to 54 s each on 8 vCPUs (AMD EPYC).", "RPBE single point of a molecule in our DFT code, with a search for lower electronic states, 2 runs (3 to 24 atoms): 18 to 25 s each on 8 vCPUs (AMD EPYC).", "HSE06-D3(BJ) single point of a molecule in our DFT code, with a search for lower electronic states, 3 runs (3 to 27 atoms): 13 to 25 s each on one H200.", "ωB97M-V single point of a molecule in our DFT code, with a search for lower electronic states, 3 runs (3 to 27 atoms): 22 to 42 s each on one H200.", "r²SCAN+rVV10 single point of a molecule in our DFT code, with a search for lower electronic states, 2 runs (27 atoms): 166 to 415 s each on 16 vCPUs (AMD EPYC).", "rev-vdW-DF2 single point of a molecule in our DFT code, with a search for lower electronic states (27 atoms): 91 s on 16 vCPUs (AMD EPYC).", "RPBE single point of a molecule in our DFT code, with a search for lower electronic states (27 atoms): 61 s on 16 vCPUs (AMD EPYC).", "r²SCAN+rVV10 single point of the bulk crystal in our DFT code, with a search for lower electronic states (3 atoms): 4 s on 16 vCPUs (AMD EPYC).", "rev-vdW-DF2 single point of the bulk crystal in our DFT code, with a search for lower electronic states (3 atoms): 5 s on 16 vCPUs (AMD EPYC).", "RPBE single point of the bulk crystal in our DFT code, with a search for lower electronic states (3 atoms): 4 s on 16 vCPUs (AMD EPYC).", "HSE06-D3(BJ) single point of the bulk crystal in our DFT code, with a search for lower electronic states (3 atoms): 46 s on 16 vCPUs (AMD EPYC).", "ωB97M-V single point of the bulk crystal in our DFT code, with a search for lower electronic states (3 atoms): 14 s on one H200."]}